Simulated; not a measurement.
{"formula": "La2Au3As3", "space_group": "P6_3/mcm", "property": "relaxed structure and formation energy", "method": {"name": "r²SCAN+rVV10", "program": "dft"}, "notes": ["A learned potential took the relaxation's first steps, and DFT finished it. No distortion of lower symmetry was looked for, except any that an order of spins or orbitals brings, so the crystal may be unstable against one.", "The values with spin–orbit coupling rest on a further run, with no atom moved. All the others leave it out.", "The hull is built from a list of measured and predicted phases of these elements, in the same method. Most of those were relaxed by a learned potential and then loosely by DFT, which in a few left the potential's cell as it was.", "In our tests the cohesive energies of 22 transition metals missed by 0.4 eV per atom on average, and a compound carries its elements' errors in proportion.", "The states at the Fermi level are averaged over about 0.1 eV.", "The formation energy is relative to double hcp La, fcc Au and grey As.", "Our list of phases has no other structure of this formula, so none was compared."], "structure": {"cell": {"a": 7.631, "c": 8.087}, "sites": [["La", "4d", "1/3", "2/3", 0], ["Au", "6g", 0.3286, 0, 0.25], ["As", "6g", 0.6669, 0, 0.25]], "relaxed_in": "r²SCAN+rVV10", "before_relaxation": {"source": "a calculated one from the Alexandria database", "space_group": "P6_3/mcm", "cell": {"a": 7.726, "c": 8.154}, "sites": [["La", "4d", "1/3", "2/3", 0], ["Au", "6g", 0.3276, 0, 0.25], ["As", "6g", 0.665, 0, 0.25]]}}, "values": {"formation_energy_eV_per_atom": -0.824, "energy_above_hull_meV_per_atom": 108, "cohesive_energy_eV_per_atom": 4.46, "band_gap_eV": 0.0, "states_at_fermi_level_per_eV_per_atom": 0.05, "unenhanced_sommerfeld_coefficient_mJ_per_K2_per_mol_of_atoms": 0.12, "density_g_per_cm3": 8.9, "volume_Å3_per_atom": 25.49, "magnetic_order": "none", "formation_energy_with_spin_orbit_eV_per_atom": -0.832, "band_gap_with_spin_orbit_eV": 0.0, "states_at_fermi_level_with_spin_orbit_per_eV_per_atom": 0.05, "dimensions_of_bonding": 3, "is_polar": false, "nearest_neighbours_Å": {"Au–As": 2.52, "La–As": 3.25}, "neighbours": {"La": "6 As at 3.25 Å and 6 Au at 3.26 Å [LaAs₆ octahedron, angles 85 to 95°]", "Au": "3 As (2 at 2.52 and 1 at 2.58 Å) and 4 La at 3.26 Å [AuAs₃ trigonal plane]", "As": "3 Au (2 at 2.52 and 1 at 2.58 Å) and 4 La at 3.25 Å"}, "lowest_mixture_of_other_formulas": [{"formula": "La2AuAs3", "space_group": "Pnma", "share_of_atoms": 0.75, "formation_energy_eV_per_atom": -1.243, "structure_is_by_analogy": true}, {"formula": "Au", "share_of_atoms": 0.25}], "energy_above_that_mixture_meV_per_atom": 108}, "notes_on_the_results": {"notes": ["Through its 6 As, La shares faces with 2 La, edges with 3 La and 6 Au, and corners with 6 La (La–As–La 134°) and 6 Au. Through its 3 As, Au shares edges with 4 La, and corners with 4 La and 6 Au (Au–As–Au 119 to 121°).", "No lower state came from starting with parallel spins.", "It has no gap, as the valence and conduction bands overlap, by at least 0.21 eV.", "With spin–orbit coupling it has no gap, as the valence and conduction bands overlap by at least 0.14 eV. Without it there is none, as they overlap by at least 0.21 eV. The two overlaps come from different k-points, so a change in them needn't all be the coupling's."], "on_the_method": {"known_error": "On compounds with a large volume per atom in our tests, it missed measured formation enthalpies by 0.06 eV per atom and volumes by 1.7% on average. Its competing phases and elements may have used any of our builds. Put on one zero, their energies agreed within 0.13 meV per atom in nine of ten, but about one magnetic run in fifty ended in another state."}}, "run_times": {"relaxation_and_ground_state": ["The learned potential PET-MAD, first guess at the structure, which DFT may not use (16 atoms): 19 s on 4 vCPUs (Intel Xeon).", "r²SCAN+rVV10 single point, 2 runs (16 atoms): 25 s (5×5×5 k-mesh, light settings) and 33 s (3×3×3 k-mesh, spin-polarised) on 4 vCPUs (Intel Xeon).", "r²SCAN+rVV10 single point, 3 runs (16 atoms): from 10 s to 16 s (both of those: 5×5×5 k-mesh, spin-polarised, light settings) on 16 vCPUs (Intel Xeon), summing to 42 s.", "r²SCAN+rVV10 relaxation (16 atoms, 5×5×5 k-mesh, 5 steps): 17 s on 16 vCPUs (Intel Xeon).", "r²SCAN+rVV10 single point with band energies, 4 runs (16 atoms, 5×5×5 k-mesh): from 6 s (bands at 26 k-points) to 38 s (bands at 188 k-points) on 16 vCPUs, summing to 99 s.", "r²SCAN+rVV10 single point with density of states (16 atoms, 4×4×4 k-mesh, 8×8×8 k-mesh for the density of states): 19 s on 16 vCPUs (Intel Xeon).", "r²SCAN+rVV10+SOC single point with density of states (16 atoms, 4×4×4 k-mesh, 8×8×8 k-mesh for the density of states): 4.9 min on 16 vCPUs (Intel Xeon).", "r²SCAN+rVV10+SOC single point with band energies (16 atoms, 4×4×4 k-mesh, bands at 12 k-points): 31 s on 16 vCPUs (Intel Xeon).", "Together these used 2.3 vCPU-hours."]}}